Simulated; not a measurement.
{"material": "Cr(110) on SiO₂(001) (α-cristobalite structure)", "family": "metal films on oxides and halides", "design": {"metal": "Cr(110)", "substrate": "cristobalite-SiO2(001)"}, "interface": "Cr(110) on SiO₂(001) (α-cristobalite structure)", "metal_structure": "bcc", "model": "A clean film on a clean face, at 0 K. It is strained to a common cell with at least six of its atoms to a layer, and never to a smaller one or a multiple of that, even where the two lattices match, so it usually meets the face at many different sites. The work of adhesion is the work to part them, or twice the metal's surface energy if that is less. The contact angle follows from it by the Young–Dupré equation.", "method": "r²SCAN+rVV10 with PAW at 450 eV, in our DFT code. The learned potential PET-MAD searched for the face's reconstruction and the film's placing, and DFT relaxed the lowest that it found, with the ceramic's lower half held and the film's outer layers rigid. There is no dipole correction. The ceramic's surface energy is that of the lowest reconstruction that PET-MAD found in short searches of the face's smallest cell and of larger ones, by r²SCAN+rVV10 in our DFT code, with its own PAW datasets and a smooth cutoff centred on 540 eV. It was relaxed on the slab's top, and the underside's share was taken off, so that the value is for a slab with it on both faces. A longer search might lower it. Each material's crystal, the ceramic's surface energy, the metal's and an insulator's band edges were calculated once beforehand, and aren't among this design's timed runs. The crystals and edges are from our DFT code, and a surface energy whose method isn't given above is from our DFT code.", "check_against_measurements": {"summary": "The work of adhesion was compared with published wetting, mostly read at second hand (Harding 1970, Ogino 1973, Li 1992, Gladkikh 2015, and others). Nearly all is of liquid drops, whose works were divided by 0.78, the median ratio of the liquids' measured tensions to the calculated surface energies. On 46 pairs, changes were 0.73 J/m² off, against 0.84 for predicting none, but changes of substrate alone were no better than predicting none, and Fe, Co and Ni on silica came out about 1 J/m² too low. So the least change is supported only for a change of metal. A single contact angle, fitted to all pairs, does better, at 0.60. Pairs that reacted in the laboratory were left out, though some are allowed here, such as Ti on MgO. The angle was not scored, and the height and the barrier are unchecked. Three pairs that were found later, on Y₂O₃ and BaTiO₃, were missed by 0.4 to 0.6 J/m², and leave those figures nearly as they are. Only 16 of the listed crystals were compared, so the rest are unchecked, as are films of Sb, Bi and compounds.", "properties": {"work of adhesion": {"bar": "missed, with an error in a change of 0.73 J/m² where at most 0.45 was allowed, and 73% of signs right where 80% were needed", "least_change_taken_as_resolved": "0.8 J/m²"}}, "failed": {"a work of adhesion's change between two substrates": "an error in a change of 0.68 J/m², against a bar of 0.45 and 0.60 for predicting no change"}}, "warnings": ["This method makes chromium far too magnetic, with 2.4 to 2.8 μB inside test films and a lattice constant of 2.945 Å in our DFT code, and 2.7 μB and 2.950 Å for the crystal in VASP, against a measured 0.62 μB and 2.884 Å (as quoted by Harris-Lee et al. 2021, arXiv:2103.02532). Held nonmagnetic, in cells of other strains, its surface energy was a quarter higher, and its work to part about 0.1 J/m² higher on three oxides and 1.0 higher on one nitride. So its values needn't be real chromium's.", "The pair was screened for reactions by a potential with no spin, which can miss this metal's."], "caution": "Some of these results are doubtful; see the notes after them.", "work_of_adhesion_J_per_m2": null, "work_to_part_J_per_m2": null, "work_to_part_before_sides_relax_J_per_m2": null, "work_to_part_by_PET_MAD_J_per_m2": null, "given_back_as_sides_relax_J_per_m2": null, "contact_angle_degrees": null, "metal_surface_energy_J_per_m2": 3.13, "ceramic_surface_energy_mean_of_both_faces_J_per_m2": 0.92, "first_layer_above_highest_ceramic_atom_angstrom": 1.37, "first_layer_to_nearest_ceramic_atom": {"Cr–O": {"least_angstrom": 1.96, "mean_angstrom": 2.35, "film_atoms": 12, "film_atoms_near_the_least": 9, "near_means_within_angstrom": 0.35}, "Cr–Si": {"least_angstrom": 2.44, "mean_angstrom": 2.82, "film_atoms": 12, "film_atoms_near_the_least": 7, "near_means_within_angstrom": 0.35}}, "in_the_top_angstrom_of_a_cell_of_the_bare_face": "2 O and 1 Si, for the reconstruction under the film", "area_angstrom2": 71.9, "film_principal_strains": [0.0182, -0.04], "angle_as_laid_between_film_shortest_in_plane_bond_and_face_shortest_repeat_degrees": 0.0, "k_mesh": [5, 2, 1], "electron_barrier_with_HSE06_edges_eV": 3.08, "ceramic_HSE06_gap_on_its_mesh_eV": 7.63, "barrier_range_over_the_middle_atoms_eV": 0.36, "barrier_definition": "The bulk's HSE06 conduction edge, lined up on the electrostatic potential at the slab's middle atoms, less the slab's r²SCAN+rVV10 Fermi level. The range is the span of those atoms' line-ups. That span is between single sites of a thin, relaxed slab, and isn't the mean's error. In 173 test designs the innermost atoms alone moved the mean by at most about 0.25 eV.", "bulk_HSE06_and_r2SCAN_edges_seconds_on_16_CPUs": 22, "crystals": ["SiO₂ is indexed in P41212, with a = 4.897 Å, c = 6.746 Å, as DFT relaxed it. It started from the Crystallography Open Database's entry 9009686, which PET-MAD relaxed first."], "structure_relaxed_by_PET_MAD": {"cell_angstrom": [[4.897, 0.0, 0.0], [0.0, 14.691, 0.0], [0.0, 0.0, 31.477]], "elements": ["O", "O", "O", "Si", "Si", "Si", "O", "O", "O", "O", "O", "O", "Si", "Si", "Si", "O", "O", "O", "O", "O", "O", "Si", "Si", "Si", "O", "O", "O", "O", "O", "O", "Si", "Si", "Si", "O", "O", "O", "O", "O", "O", "Si", "Si", "Si", "O", "O", "O", "O", "O", "O", "Si", "Si", "Si", "O", "O", "O", "O", "O", "O", "Si", "Si", "Si", "O", "O", "O", "O", "O", "O", "Si", "Si", "Si", "O", "O", "O", "Cr", "Cr", "Cr", "Cr", "Cr", "Cr", "Cr", "Cr", "Cr", "Cr", "Cr", "Cr", "Cr", "Cr", "Cr", "Cr", "Cr", "Cr", "Cr", "Cr", "Cr", "Cr", "Cr", "Cr", "Cr", "Cr", "Cr", "Cr", "Cr", "Cr", "Cr", "Cr", "Cr", "Cr", "Cr", "Cr", "Cr", "Cr", "Cr", "Cr", "Cr", "Cr", "Cr", "Cr", "Cr", "Cr", "Cr", "Cr"], "positions_angstrom": [[1.147, 1.602, 5.5], [1.147, 6.499, 5.5], [1.147, 11.396, 5.5], [1.541, 2.886, 6.191], [1.541, 7.783, 6.191], [1.541, 12.68, 6.191], [3.012, 3.51, 6.319], [3.012, 8.407, 6.319], [3.012, 13.304, 6.319], [0.602, 3.776, 7.143], [0.602, 8.673, 7.143], [0.602, 13.57, 7.143], [3.949, 3.969, 7.555], [3.949, 8.866, 7.555], [3.949, 13.763, 7.555], [3.718, 0.605, 7.981], [3.718, 5.502, 7.981], [3.718, 10.399, 7.981], [3.603, 3.058, 8.854], [3.603, 7.955, 8.854], [3.603, 12.852, 8.854], [3.369, 1.516, 9.265], [3.369, 6.412, 9.265], [3.369, 11.31, 9.265], [1.819, 1.313, 9.672], [1.819, 6.21, 9.672], [1.819, 11.106, 9.672], [4.269, 1.137, 10.552], [4.269, 6.034, 10.552], [4.269, 10.931, 10.552], [0.919, 0.921, 10.955], [0.919, 5.818, 10.955], [0.919, 10.715, 10.955], [1.147, 4.272, 11.356], [1.147, 9.169, 11.356], [1.147, 14.066, 11.356], [1.275, 1.809, 12.251], [1.282, 6.724, 12.244], [1.292, 11.632, 12.242], [1.47, 3.359, 12.645], [1.554, 8.266, 12.636], [1.464, 13.18, 12.673], [3.015, 3.608, 13.021], [3.099, 8.403, 13.09], [2.964, 13.47, 13.196], [0.544, 3.663, 13.943], [0.668, 8.726, 13.9], [0.524, 13.532, 13.94], [3.896, 3.948, 14.317], [4.024, 8.839, 14.342], [3.916, 13.744, 14.465], [3.772, 0.556, 15.049], [3.732, 5.502, 14.707], [3.644, 10.356, 14.743], [3.349, 3.069, 15.566], [3.869, 7.924, 15.67], [3.599, 12.771, 15.718], [3.284, 1.586, 16.181], [3.63, 6.379, 16.056], [3.386, 11.215, 16.08], [1.795, 1.159, 16.693], [2.145, 6.294, 16.66], [1.886, 10.994, 16.63], [4.256, 1.629, 17.498], [4.652, 5.794, 17.162], [4.362, 10.745, 17.268], [0.833, 1.106, 18.009], [1.179, 6.05, 17.932], [0.942, 10.894, 17.951], [1.688, 4.547, 18.647], [1.055, 9.344, 18.7], [0.346, 14.245, 18.622], [4.586, 2.576, 20.028], [6.367, 0.188, 20.118], [7.84, 5.169, 20.044], [4.507, 9.94, 20.063], [6.163, 7.622, 19.87], [7.756, 12.366, 20.038], [6.678, 2.748, 19.866], [3.743, 0.021, 20.012], [5.297, 5.102, 20.118], [7.129, 10.008, 20.102], [3.643, 7.438, 20.071], [5.527, 12.509, 19.841], [6.141, 3.889, 21.937], [7.81, 1.453, 21.942], [4.553, 6.364, 21.942], [6.192, 11.213, 21.952], [7.8, 8.763, 21.928], [4.539, 13.702, 21.92], [5.364, 1.426, 21.94], [7.003, 13.652, 21.95], [3.686, 3.86, 21.897], [5.344, 8.806, 21.93], [6.977, 6.315, 21.947], [3.774, 11.256, 21.936], [4.548, 2.649, 23.895], [6.18, 0.201, 23.895], [7.812, 5.098, 23.895], [4.548, 9.995, 23.895], [6.18, 7.546, 23.895], [7.812, 12.443, 23.895], [6.996, 2.649, 23.895], [3.732, 0.201, 23.895], [5.364, 5.098, 23.895], [6.996, 9.995, 23.895], [3.732, 7.546, 23.895], [5.364, 12.443, 23.895], [6.18, 3.874, 25.977], [7.812, 1.425, 25.977], [4.548, 6.322, 25.977], [6.18, 11.219, 25.977], [7.812, 8.77, 25.977], [4.548, 13.668, 25.977], [5.364, 1.425, 25.977], [6.996, 13.667, 25.977], [3.732, 3.874, 25.977], [5.364, 8.77, 25.977], [6.996, 6.322, 25.977], [3.732, 11.219, 25.977]]}, "structure_relaxed_by_DFT": {"cell_angstrom": [[4.897, 0.0, 0.0], [0.0, 14.691, 0.0], [0.0, 0.0, 31.477]], "elements": ["O", "O", "O", "Si", "Si", "Si", "O", "O", "O", "O", "O", "O", "Si", "Si", "Si", "O", "O", "O", "O", "O", "O", "Si", "Si", "Si", "O", "O", "O", "O", "O", "O", "Si", "Si", "Si", "O", "O", "O", "O", "O", "O", "Si", "Si", "Si", "O", "O", "O", "O", "O", "O", "Si", "Si", "Si", "O", "O", "O", "O", "O", "O", "Si", "Si", "Si", "O", "O", "O", "O", "O", "O", "Si", "Si", "Si", "O", "O", "O", "Cr", "Cr", "Cr", "Cr", "Cr", "Cr", "Cr", "Cr", "Cr", "Cr", "Cr", "Cr", "Cr", "Cr", "Cr", "Cr", "Cr", "Cr", "Cr", "Cr", "Cr", "Cr", "Cr", "Cr", "Cr", "Cr", "Cr", "Cr", "Cr", "Cr", "Cr", "Cr", "Cr", "Cr", "Cr", "Cr", "Cr", "Cr", "Cr", "Cr", "Cr", "Cr", "Cr", "Cr", "Cr", "Cr", "Cr", "Cr"], "positions_angstrom": [[1.147, 1.602, 5.5], [1.147, 6.499, 5.5], [1.147, 11.396, 5.5], [1.541, 2.886, 6.191], [1.541, 7.783, 6.191], [1.541, 12.68, 6.191], [3.012, 3.51, 6.319], [3.012, 8.407, 6.319], [3.012, 13.304, 6.319], [0.602, 3.776, 7.143], [0.602, 8.673, 7.143], [0.602, 13.57, 7.143], [3.949, 3.969, 7.555], [3.949, 8.866, 7.555], [3.949, 13.763, 7.555], [3.718, 0.605, 7.981], [3.718, 5.502, 7.981], [3.718, 10.399, 7.981], [3.603, 3.058, 8.854], [3.603, 7.955, 8.854], [3.603, 12.852, 8.854], [3.369, 1.516, 9.265], [3.369, 6.412, 9.265], [3.369, 11.31, 9.265], [1.819, 1.313, 9.672], [1.819, 6.21, 9.672], [1.819, 11.106, 9.672], [4.269, 1.137, 10.552], [4.269, 6.034, 10.552], [4.269, 10.931, 10.552], [0.919, 0.921, 10.955], [0.919, 5.818, 10.955], [0.919, 10.715, 10.955], [1.147, 4.272, 11.356], [1.147, 9.169, 11.356], [1.147, 14.066, 11.356], [1.3, 1.81, 12.24], [1.302, 6.724, 12.233], [1.298, 11.63, 12.237], [1.518, 3.358, 12.63], [1.585, 8.264, 12.627], [1.495, 13.177, 12.662], [3.077, 3.612, 12.942], [3.142, 8.416, 13.036], [3.019, 13.453, 13.115], [0.602, 3.664, 13.93], [0.71, 8.704, 13.904], [0.571, 13.549, 13.934], [3.942, 3.971, 14.255], [4.054, 8.844, 14.308], [3.941, 13.767, 14.404], [3.758, 0.593, 14.923], [3.804, 5.535, 14.604], [3.717, 10.38, 14.671], [3.339, 3.106, 15.48], [3.828, 7.934, 15.624], [3.581, 12.799, 15.645], [3.284, 1.612, 16.081], [3.618, 6.369, 15.979], [3.415, 11.235, 16.005], [1.81, 1.175, 16.604], [2.107, 6.196, 16.489], [1.912, 10.945, 16.51], [4.275, 1.649, 17.36], [4.612, 5.812, 17.122], [4.391, 10.817, 17.209], [0.838, 1.164, 17.923], [1.197, 6.019, 17.825], [0.998, 10.857, 17.852], [1.622, 4.531, 18.564], [1.054, 9.334, 18.6], [0.372, 14.316, 18.545], [4.407, 2.595, 20.02], [6.26, 0.247, 20.121], [7.746, 5.16, 19.988], [4.508, 9.942, 20.017], [6.104, 7.625, 19.759], [7.808, 12.396, 20.006], [6.823, 2.687, 19.817], [3.731, 0.101, 19.938], [5.226, 5.028, 20.089], [7.043, 10.049, 20.072], [3.662, 7.51, 20.046], [5.385, 12.55, 19.761], [6.11, 3.876, 22.094], [7.768, 1.434, 22.105], [4.49, 6.328, 22.085], [6.142, 11.23, 22.084], [7.758, 8.774, 22.086], [4.524, 13.67, 22.085], [5.325, 1.432, 22.085], [6.972, 13.671, 22.09], [3.636, 3.867, 22.081], [5.319, 8.774, 22.097], [6.925, 6.328, 22.082], [3.716, 11.235, 22.087], [4.501, 2.655, 24.19], [6.133, 0.207, 24.19], [7.766, 5.104, 24.19], [4.501, 10.001, 24.19], [6.133, 7.552, 24.19], [7.766, 12.449, 24.19], [6.95, 2.655, 24.19], [3.685, 0.207, 24.19], [5.317, 5.104, 24.19], [6.95, 10.001, 24.19], [3.685, 7.552, 24.19], [5.317, 12.449, 24.19], [6.133, 3.88, 26.273], [7.766, 1.431, 26.273], [4.501, 6.328, 26.273], [6.133, 11.225, 26.273], [7.766, 8.776, 26.273], [4.501, 13.673, 26.273], [5.317, 1.431, 26.273], [6.95, 13.673, 26.273], [3.685, 3.879, 26.273], [5.317, 8.776, 26.273], [6.95, 6.328, 26.273], [3.685, 11.225, 26.273]]}, "notes_on_the_results": {"warnings": ["The film wasn't laid on the reconstruction whose surface energy is given, but on a costlier one. On the lower one its height, its structure and any barrier could differ a good deal."], "why_null": "Values of work_of_adhesion_J_per_m2, work_to_part_J_per_m2, work_to_part_before_sides_relax_J_per_m2, work_to_part_by_PET_MAD_J_per_m2, given_back_as_sides_relax_J_per_m2 and contact_angle_degrees that aren't known to be sound are left out."}, "run_times": ["search of a film's placings with PET-MAD (120 atoms): 96 s on 16 vCPUs (AMD EPYC).", "r²SCAN+rVV10 relaxation of a slab in our DFT code (120 atoms): 590 s on 60 vCPUs (Intel Xeon).", "r²SCAN+rVV10 relaxation of a slab in our DFT code, 5 runs (48 to 72 atoms): 47 to 1,690 s each on 16 vCPUs (AMD EPYC, Intel Xeon).", "r²SCAN+rVV10 levels of a slab in our DFT code (120 atoms): 179 s on 60 vCPUs (AMD EPYC)."]}